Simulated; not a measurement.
{"material": "amorphous SiO₂/largely crystalline HfO₂ with an oxide layer of 75% Dy and 25% Ce", "family": "dipole layers between amorphous silica and largely crystalline hafnia", "design": {"dopant": "Ce", "codopant": "Dy", "share": 75}, "added_cations_1e14_per_cm2": {"Ce": 1.81, "Dy": 5.44}, "method": "Learned potentials made this structure. NEP89 quenched the two films, and PET-MAD relaxed them, and then, with every mass set to 25 u, melted the middle of the stack at 5000 K, held it at 3200 K for 4.5 ps, cooled it to 1400 K in 9 ps and then to 100 K, and relaxed it. r²SCAN in our DFT code at 500 eV (PAW, Γ point, dipole correction) then relaxed it for up to 12 steps, towards 0.12 eV/Å. Atoms tagged 0 stayed where the potentials put them, and those tagged 2 moved as one body. The undoped stacks' and crystalline oxides' values were calculated beforehand in our DFT code, with the same PAW files. A threshold shift is the vacuum step of a blank, which is the same stack with a layer of HfO₂, less this stack's. The learned potential is poor for open 4f shells, so it melted Y in place of Dy, and only the DFT relaxation tells the two apart. There Dy is trivalent, with its 4f electrons held in the core, so their levels are left out of the gap.", "check_against_measurements": "This method missed its check: for six elements, differences between mean shifts were 0.32 V off, where 0.25 was allowed and predicting no change gives 0.44. That supports a large change's direction, and not its size. The other quantities are unchecked. No measured shift was compared for Ce. Measured with Dy alone, in other stacks: about −0.25 V from a 1 nm cap, of which an unknown share reached the interface (Van Elshocht et al., Journal of Vacuum Science and Technology B 27, 209, 2009).", "limits": "There is no silicon channel, gate metal or fixed charge, and the layer was put at the interface by hand. The potentials have no explicit long-range electrostatics. PET-MAD's energies favour large dipoles more than r²SCAN's do, so it probably exaggerates differences between layers. The slab's free faces can set its gap. The melt's height is fixed by an assumed volume for each oxide, which the added thickness mostly repeats.", "note": "This is one small glass. Its step scatters from glass to glass by 0.6 to 1.2 V, depending on the layer, so only the mean of many is a prediction. A state's shares are as our DFT code divides it among the atoms, and another division would give other shares.", "caution": "Some of these results are doubtful; see the notes after them.", "zero_of_the_shifts": "The blank only adds HfO₂ to HfO₂, which should shift nothing, yet its vacuum step lies 0.26 ± 0.05 V from that of the stack with no layer, for an unknown cause. So the zero of these shifts is unsure by about that much, and those from the blank were mostly more negative than the measured ones.", "threshold_shift_of_all_cells_V": {"mean": -0.515, "standard_error": 0.065, "cells": 123, "mean_from_the_stack_with_no_layer": -0.246}, "r2SCAN": {"vacuum_step_hafnia_less_silica_eV": 1.199, "slab_gap_eV": 1.718, "highest_filled_state_shares": {"O": 0.95, "Si": 0.0, "Hf": 0.04, "Dy": 0.0, "Ce": 0.0}, "lowest_empty_state_shares": {"O": 0.04, "Si": 0.0, "Hf": 0.0, "Dy": 0.0, "Ce": 0.96}, "threshold_shift_V": -2.588, "largest_force_left_eV_per_angstrom": 0.058, "dopants": {"Ce": {"effective_coordination_number": 5.72, "oxygen_bond_angstrom": 2.252, "share_of_its_oxygens_on_Si": 0.08, "share_of_its_oxygens_on_Hf": 0.83}, "Dy": {"effective_coordination_number": 5.64, "oxygen_bond_angstrom": 2.279, "share_of_its_oxygens_on_Si": 0.31, "share_of_its_oxygens_on_Hf": 0.73}}, "Si_O_Si_bridges": 43, "oxygens_on_one_Si": 9, "O_O_bonds": 0}, "structure_from_the_learned_potentials": {"cell_angstrom": [10.5, 10.5, 29.0], "elements": "O O O Si O O Si Si O O O O O O Si O O Si Si O O O Si O O Si Si Si Si O O O Si Si O O O O O O O O O Si O Si O O O O O O Si Si Si O Si O Si O Si O O Si O Si Si O O O O O O O Hf O O O Hf O O O Hf O O O O Hf Hf Hf O Hf Hf Hf O Hf Hf O Hf O Hf Hf O O O Hf Hf O O O O O Hf O O O Hf O O O Hf Hf O Hf O Hf Hf O O O O O O O O O Hf O O O O O O O Dy Dy O O O Dy O Dy O O O O O Dy O O Ce Dy Ce O O", "tags": "001010111011001110000110000011110101011110001100110011000111111100001100212122211211121222112121112111212212211112122212222121111112221122221212111111111111111111111", "positions_angstrom": [[1.993, 1.491, 8.723], [4.124, 2.274, 7.326], [3.154, 6.952, 11.322], [9.264, 4.665, 5.802], [5.355, 0.768, 10.16], [5.684, 2.677, 5.295], [4.514, 10.251, 9.318], [2.375, 3.273, 11.166], [8.84, 9.595, 10.38], [8.797, 4.752, 7.356], [9.493, 7.324, 14.294], [0.411, 5.708, 9.468], [2.145, 7.383, 7.786], [10.11, 0.345, 8.478], [5.944, 5.488, 13.54], [2.094, 9.228, 12.126], [3.268, 3.352, 9.751], [0.971, 0.713, 7.715], [4.201, 2.12, 5.72], [4.209, 0.537, 5.358], [8.827, 8.846, 5.811], [2.608, 1.837, 11.886], [8.653, 0.035, 9.072], [0.707, 1.694, 6.433], [6.186, 9.282, 5.791], [2.077, 8.446, 6.553], [9.853, 7.606, 6.121], [4.667, 9.713, 6.179], [2.986, 1.422, 13.49], [2.89, 4.491, 12.073], [9.249, 3.403, 9.212], [6.891, 4.561, 9.39], [0.854, 7.152, 8.751], [7.256, 4.432, 11.018], [7.365, 2.613, 7.425], [6.898, 6.634, 14.154], [4.688, 10.034, 7.767], [3.619, 9.18, 9.978], [1.717, 6.464, 13.559], [1.158, 8.168, 9.956], [4.367, 6.022, 13.569], [10.065, 7.369, 7.747], [2.804, 2.816, 5.147], [7.881, 3.848, 8.343], [6.338, 5.359, 11.936], [6.779, 1.374, 10.882], [1.689, 9.894, 7.158], [1.978, 3.761, 7.424], [8.862, 4.828, 11.188], [7.998, 8.386, 12.493], [3.549, 8.567, 5.878], [7.71, 10.076, 7.815], [3.006, 5.988, 12.651], [10.116, 4.418, 10.153], [2.926, 2.761, 8.293], [8.186, 3.61, 5.128], [1.425, 3.113, 6.039], [7.354, 9.07, 14.957], [8.533, 9.815, 12.001], [7.244, 0.377, 12.06], [7.927, 7.874, 14.065], [6.759, 2.894, 11.364], [4.529, 1.029, 13.622], [2.479, 8.364, 10.903], [9.304, 6.249, 5.385], [7.235, 2.443, 5.803], [7.643, 9.903, 6.204], [7.726, 0.898, 5.512], [7.831, 1.29, 9.671], [0.782, 3.529, 10.858], [0.268, 4.088, 5.468], [0.856, 7.983, 5.57], [8.25, 4.927, 23.819], [9.361, 8.5, 20.273], [1.706, 3.174, 23.443], [8.045, 1.661, 15.138], [8.248, 1.428, 23.815], [0.235, 10.176, 22.058], [9.621, 8.425, 22.344], [4.127, 1.376, 20.19], [4.071, 1.338, 16.335], [0.233, 3.177, 22.056], [2.64, 10.216, 16.348], [1.558, 1.396, 19.868], [9.281, 4.882, 20.1], [2.958, 10.182, 21.86], [4.07, 8.454, 20.235], [1.707, 10.175, 23.445], [1.707, 6.674, 23.439], [6.958, 6.675, 23.447], [0.794, 1.228, 16.344], [2.609, 3.225, 19.787], [4.373, 8.427, 22.341], [2.762, 10.133, 19.825], [3.001, 8.427, 23.811], [8.096, 10.258, 19.754], [7.921, 6.624, 19.647], [6.368, 0.046, 17.316], [6.954, 3.175, 23.444], [1.416, 3.145, 18.055], [7.975, 3.177, 19.635], [10.432, 5.45, 14.716], [0.558, 1.426, 23.871], [1.55, 8.571, 15.735], [3.001, 4.925, 23.809], [9.621, 1.425, 22.344], [0.194, 1.425, 18.316], [5.81, 8.429, 23.872], [5.483, 3.174, 22.053], [3.984, 10.214, 18.235], [6.796, 4.848, 19.806], [9.359, 1.475, 20.189], [5.195, 1.45, 18.326], [2.959, 6.677, 21.855], [4.012, 3.166, 18.341], [5.485, 6.677, 22.057], [4.368, 1.425, 22.344], [0.56, 4.928, 23.869], [6.937, 8.576, 19.554], [8.209, 10.176, 21.86], [6.956, 10.176, 23.443], [9.619, 4.926, 22.344], [8.251, 8.425, 23.817], [5.23, 4.98, 18.338], [0.56, 8.423, 23.87], [2.732, 6.745, 19.773], [0.132, 8.45, 18.649], [6.61, 6.518, 17.961], [9.436, 10.174, 18.252], [6.826, 1.384, 19.646], [4.123, 5.0, 20.147], [8.207, 6.676, 21.861], [0.235, 6.675, 22.05], [5.809, 4.925, 23.868], [1.5, 10.022, 18.091], [1.381, 5.106, 16.001], [4.372, 4.925, 22.339], [5.807, 1.425, 23.87], [2.954, 3.171, 21.856], [3.0, 1.427, 23.819], [1.61, 4.993, 19.872], [8.205, 3.179, 21.859], [1.473, 6.935, 18.056], [5.487, 10.176, 22.051], [0.828, 8.761, 13.746], [6.131, 0.372, 15.073], [2.244, 2.678, 14.256], [9.17, 5.206, 16.222], [9.807, 3.691, 14.163], [2.916, 6.782, 16.234], [4.246, 4.971, 16.475], [0.104, 5.02, 18.165], [4.044, 6.799, 18.202], [4.164, 8.786, 16.072], [9.234, 2.97, 18.014], [2.022, 0.23, 14.208], [9.349, 6.908, 18.297], [10.482, 1.634, 14.404], [9.749, 10.341, 12.943], [6.282, 4.152, 14.357], [7.816, 3.576, 15.867], [2.881, 3.287, 16.285], [5.546, 8.508, 17.845], [1.515, 8.444, 20.125], [6.501, 3.244, 17.776]]}, "structure_after_r2SCAN": {"cell_angstrom": [10.5, 10.5, 29.0], "elements": "O O O Si O O Si Si O O O O O O Si O O Si Si O O O Si O O Si Si Si Si O O O Si Si O O O O O O O O O Si O Si O O O O O O Si Si Si O Si O Si O Si O O Si O Si Si O O O O O O O Hf O O O Hf O O O Hf O O O O Hf Hf Hf O Hf Hf Hf O Hf Hf O Hf O Hf Hf O O O Hf Hf O O O O O Hf O O O Hf O O O Hf Hf O Hf O Hf Hf O O O O O O O O O Hf O O O O O O O Dy Dy O O O Dy O Dy O O O O O Dy O O Ce Dy Ce O O", "tags": "001010111011001110000110000011110101011110001100110011000111111100001100212122211211121222112121112111212212211112122212222121111112221122221212111111111111111111111", "positions_angstrom": [[1.993, 1.491, 8.723], [4.124, 2.274, 7.326], [3.094, 7.015, 11.197], [9.264, 4.665, 5.802], [5.333, 0.872, 10.089], [5.684, 2.677, 5.295], [4.516, 10.291, 9.311], [2.36, 3.348, 11.13], [8.768, 9.606, 10.343], [8.797, 4.752, 7.356], [9.394, 7.483, 14.158], [0.417, 5.722, 9.463], [2.145, 7.383, 7.786], [10.11, 0.345, 8.478], [5.853, 5.591, 13.462], [2.093, 9.321, 12.076], [3.262, 3.411, 9.717], [0.971, 0.713, 7.715], [4.201, 2.12, 5.72], [4.209, 0.537, 5.358], [8.827, 8.846, 5.811], [2.608, 1.904, 11.793], [8.639, 0.069, 9.065], [0.707, 1.694, 6.433], [6.186, 9.282, 5.791], [2.077, 8.446, 6.553], [9.853, 7.606, 6.121], [4.667, 9.713, 6.179], [2.896, 1.553, 13.423], [2.839, 4.599, 11.998], [9.246, 3.416, 9.204], [6.883, 4.598, 9.346], [0.854, 7.152, 8.751], [7.225, 4.509, 10.986], [7.365, 2.613, 7.425], [6.831, 6.697, 14.116], [4.688, 10.034, 7.767], [3.591, 9.237, 9.937], [1.647, 6.619, 13.43], [1.11, 8.233, 9.91], [4.311, 6.183, 13.435], [10.065, 7.369, 7.747], [2.804, 2.816, 5.147], [7.881, 3.848, 8.343], [6.306, 5.467, 11.859], [6.748, 1.45, 10.839], [1.689, 9.894, 7.158], [1.978, 3.761, 7.424], [8.836, 4.894, 11.141], [7.83, 8.414, 12.384], [3.549, 8.567, 5.878], [7.71, 10.076, 7.815], [2.94, 6.105, 12.558], [10.097, 4.446, 10.145], [2.926, 2.761, 8.293], [8.186, 3.61, 5.128], [1.425, 3.113, 6.039], [7.249, 9.207, 14.815], [8.411, 9.841, 11.947], [7.155, 0.427, 12.0], [7.811, 7.974, 13.981], [6.753, 2.967, 11.322], [4.418, 1.083, 13.576], [2.438, 8.446, 10.854], [9.304, 6.249, 5.385], [7.235, 2.443, 5.803], [7.643, 9.903, 6.204], [7.726, 0.898, 5.512], [7.828, 1.342, 9.646], [0.757, 3.553, 10.831], [0.268, 4.088, 5.468], [0.856, 7.983, 5.57], [8.004, 5.274, 23.65], [9.133, 8.85, 20.088], [1.459, 3.521, 23.274], [7.925, 1.781, 15.029], [8.001, 1.774, 23.645], [-0.012, 10.522, 21.888], [9.374, 8.771, 22.175], [3.874, 1.718, 20.026], [3.872, 1.624, 16.21], [-0.014, 3.523, 21.886], [2.45, 10.503, 16.242], [1.3, 1.722, 19.73], [9.034, 5.211, 19.915], [2.711, 10.529, 21.69], [3.841, 8.788, 20.021], [1.46, 10.522, 23.276], [1.46, 7.02, 23.27], [6.711, 7.021, 23.278], [0.619, 1.558, 16.197], [2.364, 3.554, 19.635], [4.126, 8.774, 22.172], [2.464, 10.467, 19.682], [2.754, 8.774, 23.642], [7.842, 10.585, 19.579], [7.677, 6.936, 19.498], [6.154, 0.298, 17.288], [6.707, 3.521, 23.274], [1.164, 3.46, 17.918], [7.735, 3.496, 19.501], [10.272, 5.597, 14.573], [0.311, 1.773, 23.702], [1.33, 8.847, 15.651], [2.754, 5.271, 23.64], [9.374, 1.772, 22.174], [-0.046, 1.737, 18.178], [5.563, 8.776, 23.702], [5.236, 3.521, 21.884], [3.688, 10.568, 18.097], [6.541, 5.136, 19.645], [9.122, 1.799, 20.008], [4.951, 1.777, 18.198], [2.713, 7.023, 21.686], [3.764, 3.482, 18.182], [5.238, 7.024, 21.888], [4.121, 1.771, 22.174], [0.313, 5.275, 23.7], [6.697, 8.884, 19.512], [7.962, 10.522, 21.691], [6.709, 10.522, 23.274], [9.372, 5.272, 22.175], [8.004, 8.772, 23.648], [4.98, 5.282, 18.182], [0.313, 8.769, 23.701], [2.435, 7.041, 19.626], [-0.135, 8.769, 18.463], [6.32, 6.864, 17.879], [9.175, 10.501, 18.066], [6.579, 1.727, 19.52], [3.863, 5.311, 19.984], [7.961, 7.022, 21.692], [-0.012, 7.021, 21.88], [5.562, 5.272, 23.699], [1.227, 10.352, 17.943], [1.192, 5.356, 15.872], [4.125, 5.272, 22.17], [5.56, 1.771, 23.701], [2.707, 3.518, 21.687], [2.753, 1.774, 23.65], [1.34, 5.312, 19.728], [7.958, 3.526, 21.69], [1.202, 7.23, 17.892], [5.24, 10.523, 21.882], [0.728, 8.913, 13.643], [5.989, 0.462, 15.056], [2.173, 2.857, 14.105], [8.987, 5.402, 16.035], [9.692, 3.83, 14.016], [2.694, 7.057, 16.128], [4.026, 5.253, 16.303], [-0.149, 5.336, 18.01], [3.75, 7.048, 18.063], [3.959, 9.079, 15.985], [8.976, 3.268, 17.838], [1.852, 0.416, 14.097], [9.073, 7.231, 18.114], [10.299, 1.768, 14.272], [9.633, 10.384, 12.855], [6.116, 4.224, 14.236], [7.664, 3.704, 15.784], [2.652, 3.553, 16.155], [5.186, 8.807, 17.944], [1.261, 8.761, 19.948], [6.257, 3.528, 17.592]]}, "notes_on_the_results": {"known_limit": "Where our DFT code holds a lanthanide's 4f shell in the core, it uses pslibrary's PAW files with an added f projector. That projector was set by agreement with VASP, so a repeat in VASP isn't wholly independent. "}, "run_times": ["melt and quench of 2 cells with the learned potential PET-MAD, 64 runs (165 atoms): 2,135 to 6,013 s each on 4 vCPUs (AMD EPYC, Intel Xeon).", "r²SCAN relaxation in our DFT code, 128 runs (165 atoms): 300 to 4,334 s each on 16 vCPUs (AMD EPYC, Intel Xeon).", "HSE06 single point in our DFT code, 4 runs (165 atoms): 596 to 1,143 s each on 16 vCPUs (AMD EPYC, Intel Xeon)."]}